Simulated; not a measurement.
{"formula": "Ag2In2SiS6", "space_group": "Cc", "property": "surface energy and band edges", "of": {"face": "(0 0 1)", "terminations": ["half a plane of S, with AgIn at 0.19 Å beneath it as cut", "half a plane of S, with S at 1.91 Å and InS2 at 2.13 Å beneath it as cut"]}, "method": {"name": "r²SCAN on a slab", "program": "dft"}, "notes": ["The cut leaves half of one plane on each side, and a face that ends in a whole plane can have very different values.", "The cut breaks 4.5 Ag–S (2.54 to 2.68 Å) and 4.5 In–S (2.48 to 2.51 Å) bonds per nm², for the two new faces together.", "The slab's two sides differ, so its energy and stress are their means, and any pair of numbers is in the order of the terminations.", "The slab is bare and stoichiometric. A learned potential (PET-OMat) chose its cut.", "The remaining notes are on the crystal's structure and ground state.", "r²SCAN puts Cu's and Ag's filled d levels too high, so such a compound's gap is typically 0.6 to 1.1 eV too narrow, and can close."], "caution": "Some of these results are doubtful; see the notes after them.", "structure": {"cell": {"a": 12.247, "b": 7.209, "c": 12.225, "beta": 109.39}, "sites": [["Ag", "4a", 0, 0.0871, 0], ["Ag", "4a", 0.1998, 0.2908, 0.6515], ["In", "4a", 0.019, 0.4055, 0.3023], ["In", "4a", 0.3388, 0.0616, 0.0001], ["Si", "4a", 0.2722, 0.2327, 0.2445], ["S", "4a", 0.0087, 0.2633, 0.4838], ["S", "4a", 0.2021, 0.2564, 0.0613], ["S", "4a", 0.2011, 0.003, 0.7994], ["S", "4a", 0.2231, 0.474, 0.3183], ["S", "4a", 0.393, 0.2293, 0.6156], ["S", "4a", 0.4551, 0.2401, 0.2957]], "relaxed_in": "r²SCAN", "starting_structure": "a calculated one from the Materials Project", "slab": {"atoms": 88, "thickness_A": 23.1, "surface_cell": {"a": 7.11, "b": 12.43, "gamma": 91.0}}}, "values": {"mean_surface_energy_J_per_m2": null, "ionisation_energy_eV": null, "electron_affinity_eV": null}, "ground_state": {"method": "r²SCAN", "program": "dft", "energy_above_hull_meV_per_atom": 0, "magnetic_order": "none"}, "notes_on_the_results": {"notes": ["As cut, the slab has an electric field inside, from a polar cut or from charge that passes between its sides, and it wasn't relaxed. Another termination of this face needn't have one. Such a field tilts a slab's levels, and makes its energy depend on its thickness. So its figures are unreliable, and none is given as a value."], "on_the_method": {"known_error": "None applies, since it gives no value."}}, "run_times": {"this_property": ["The learned potential PET-OMat, first guess at the structure, which DFT may not use (22 atoms): 8 s on 4 vCPUs (Intel Xeon).", "The learned potential PET-OMat, screening and relaxations of candidate slabs, 5 runs (at most 128 atoms): from 1.8 min (1 face) to 8.4 min (14 faces) on 16 vCPUs (AMD EPYC), summing to 19 min.", "r²SCAN single point, 29 runs: from 21 s (44 atoms, 6 k-points, cell with vacuum) to 11 min (88 atoms, 40 k-points, cell with vacuum) on 16 vCPUs (AMD EPYC), summing to 75 min.", "r²SCAN single point, 6 runs: from 32 s (22 atoms, 3×3×3 k-mesh) to 46 s (22 atoms, 28 k-points) on 4 vCPUs (AMD EPYC), summing to 4.1 min.", "r²SCAN relaxation in a fixed cell, 5 runs (cell with vacuum): from 57 s (44 atoms, 6 k-points, 8 steps) to 2.7 min (110 atoms, 4 k-points, 8 steps) on 16 vCPUs (AMD EPYC), summing to 7.3 min.", "r²SCAN single point with band energies, 2 runs (cell with vacuum): 2.8 min (66 atoms, 12 k-points, bands at 17 k-points) and 4.3 min (110 atoms, 4 k-points, bands at 14 k-points) on 16 vCPUs (AMD EPYC).", "r²SCAN single point with band energies, 2 runs (22 atoms, bands at 1 k-point): 27 s (18 k-points) and 37 s (32 k-points) on 4 vCPUs (AMD EPYC).", "HSE06 single point (22 atoms, 32 k-points): 32 s on 32 vCPUs (AMD EPYC).", "HSE06 single point, 2 runs (cell with vacuum): 3.9 min (66 atoms, 1 k-point) and 34 min (44 atoms, 6 k-points) on 16 vCPUs (AMD EPYC).", "Together these used 40 vCPU-hours.", "These runs were for 8 cuts of its faces together."]}}